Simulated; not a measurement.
{"formula": "MgPtO3", "space_group": "R3c", "property": "electric field gradients and quadrupole couplings", "method": {"name": "r²SCAN", "program": "dft", "known_error": "In our tests on 74 crystals, 83 quadrupole couplings of various elements lay typically 10% from the measured ones, and within 25% four times in five, though small ones can be far off."}, "notes": ["The gradients are for atoms at rest. Vzz is the tensor's principal value of largest size. A coupling is the size of eQVzz/h, for the isotope's tabulated quadrupole moment Q (Stone, IAEA, INDC(NDS)-0833, 2021).", "Spin–orbit coupling is left out, which can move the gradients at and beside Pt. In our tests it moved some heavy elements' by next to nothing, and Bi's in Bi₂Se₃ by over half.", "The remaining notes are on the crystal's structure and ground state.", "In our tests on compounds of Rh, Ir, Pd, Pt or Au with oxygen or a halogen, the gap in r²SCAN was typically 30 to 50% narrower than HSE06's, which may itself be too wide."], "structure": {"cell": {"a": 5.149, "c": 13.722}, "sites": [["Mg", "6a", 0, 0, 0], ["Pt", "6a", 0, 0, 0.2027], ["O", "18b", 0.0348, 0.3631, 0.273]], "relaxed_in": "r²SCAN", "starting_structure": "a calculated one from the Open Quantum Materials Database"}, "values": {"sites": {"Mg": {"Vzz_1e21_V_per_m2": 0.9, "asymmetry": 0.0, "Vzz_axis": "along c", "isotope": "25Mg", "quadrupole_coupling_size_MHz": 4.35, "highest_NQR_line_MHz": 1.31}, "Pt": {"Vzz_1e21_V_per_m2": null}, "O": {"Vzz_1e21_V_per_m2": 14.4, "asymmetry": 0.73, "isotope": "17O", "quadrupole_coupling_size_MHz": 8.88, "highest_NQR_line_MHz": 2.46}}}, "ground_state": {"method": "r²SCAN", "program": "dft", "energy_above_hull_meV_per_atom": 21, "magnetic_order": "none"}, "notes_on_the_results": {"notes": ["In 10²¹ V/m², Vzz comes out as −3.02 (asymmetry 0.00) at Pt. That isn't given as a value, since it's what is left of large parts that cancel, on which our codes have disagreed."]}, "run_times": {"this_property": ["r²SCAN single point with electric field gradients (10 atoms, 7×7×7 k-mesh): 10 s on 4 vCPUs (AMD EPYC)."]}}